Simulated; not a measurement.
{"formula": "Ca3SnBr8", "space_group": "R-3m", "property": "Mössbauer parameters", "of": {"nucleus": "119Sn"}, "method": {"name": "r²SCAN+rVV10", "program": "dft", "known_error": "In our tests its isomer shifts missed 27 measured ones by 0.12 mm/s on average, and its splittings were typically a quarter off, and too large for tin(II)."}, "notes": ["The parameters are for atoms at rest. Velocities are for the γ ray of 23.87 keV. The splitting has the sign of eQVzz, for the excited level's tabulated quadrupole moment Q of −132 mb (Stone, IAEA, INDC(NDS)-0833, 2021).", "The isomer shift is against CaSnO₃ or SnO₂, from the density at the nucleus by a straight line that is fitted to the measured shifts of 27 sites. How well it ranks similar crystals hasn't been tested.", "Spin–orbit coupling is left out, which can move the gradients at and beside Sn. In our tests it moved some heavy elements' by next to nothing, and Bi's in Bi₂Se₃ by over half.", "The remaining notes are on the crystal's structure and ground state.", "The gap of a halide in r²SCAN+rVV10 is typically 25 to 35% too narrow, by our tests."], "values": {"sites": {"Sn": {"isomer_shift_mm_per_s": 4.27, "quadrupole_splitting_mm_per_s": -0.11, "Vzz_1e21_V_per_m2": 1.37, "asymmetry": 0, "Vzz_axis": "along c"}}}, "structure": {"cell": {"a": 4.239, "c": 75.363}, "sites": [["Ca", "3a", 0, 0, 0], ["Ca", "6c", 0, 0, 0.0827], ["Sn", "3b", 0, 0, 0.5], ["Br", "6c", 0, 0, 0.1893], ["Br", "6c", 0, 0, 0.2713], ["Br", "6c", 0, 0, 0.3539], ["Br", "6c", 0, 0, 0.4366]], "relaxed_in": "r²SCAN+rVV10", "starting_structure": "a calculated one, made by putting other elements into a structure from the Materials Project or the Crystallography Open Database and relaxing it with the learned potential PET-OMat"}, "ground_state": {"method": "r²SCAN+rVV10", "program": "dft", "energy_above_hull_meV_per_atom": 14, "magnetic_order": "none"}, "notes_on_the_results": {"notes": ["By Löwdin's projections, Sn's valence shell holds 1.98 s and 1.45 p electrons, of which the p orbital along the axis of Vzz holds 0.47 electrons, and the two across it 0.49 each on average. These counts move charge from anions to cations, so they compare only between sites with like neighbours, and to about 0.03 electron. In our tests an imbalance of under 0.2 electron followed the gradient poorly. In a few test crystals an s electron was worth about +3.6 mm/s of shift, and a p electron −0.4."]}, "run_times": {"this_property": ["r²SCAN+rVV10 single point with electric field gradients (12 atoms, 121 k-points): 41 s on 4 vCPUs (Intel Xeon).", "r²SCAN+rVV10 single point (12 atoms, 121 k-points): 36 s on 4 vCPUs (Intel Xeon).", "Together these used 5.1 vCPU-minutes."]}}